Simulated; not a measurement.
{"formula": "Pb2B2O5", "space_group": "P1", "property": "point defect", "of": {"defect": "interstitial H"}, "method": {"name": "HSE06 supercell at one k-point, with the atoms held where r²SCAN left them after a search in PBEsol, and corrected for its size", "program": "VASP 6.6.1, with our DFT code for the band gap and the permittivities, and pydefect 0.10.1 for the correction", "known_error": "Hydrogen's levels were 0.09 eV from measured ones on average in eight semiconductors, though in wide gaps it came out deep where a shallow state is also seen."}, "notes": ["Charges from +1 to −1 were calculated, in a supercell of 108 atoms whose images lie 11.7 Å apart. There, at one mean-value k-point, away from Γ, VASP relaxed twelve defect structures with PBEsol, and then, with r²SCAN, the best at each charge that the defect held. A relaxation stops, often at its first step in the second functional, once it is predicted to gain under 4 meV more in the first or 8 meV in the second, and that gain is counted. One that runs out of steps may have up to 50 meV left. The size correction (after Kumagai and Oba) uses a static permittivity of 10.8 to 16.0 by axis.", "Only its likeliest places were calculated, so a lower one may have been missed. Only the nearest neighbours are listed, so longer bonds may be left out.", "In such a compound of Pb, HSE06's gap may be too wide as well as too narrow, and the levels' depths err with it.", "The remaining notes are on the crystal's structure and ground state.", "The gap in r²SCAN is typically 20 to 30% too narrow, by our tests.", "With spin–orbit coupling a gap in r²SCAN is usually too narrow, so it needn't be nearer the real one than the gap without."], "structure": {"cell": {"a": 6.999, "b": 7.243, "c": 7.843, "alpha": 76.39, "beta": 76.63, "gamma": 73.66}, "sites": [["Pb", "1a", 0, 0, 0], ["Pb", "1a", 0.0168, 0.0841, 0.4871], ["Pb", "1a", 0.1926, 0.5564, 0.328], ["Pb", "1a", 0.566, 0.9541, 0.8559], ["Pb", "1a", 0.6642, 0.4707, 0.6621], ["Pb", "1a", 0.7514, 0.4872, 0.1711], ["B", "1a", 0.0431, 0.6396, 0.7983], ["B", "1a", 0.1895, 0.3099, 0.6991], ["B", "1a", 0.2023, 0.3453, 0.0069], ["B", "1a", 0.4906, 0.8596, 0.3942], ["B", "1a", 0.5234, 0.1634, 0.1583], ["B", "1a", 0.53, 0.1572, 0.4825], ["O", "1a", 0.0334, 0.2586, 0.0983], ["O", "1a", 0.0455, 0.1889, 0.7305], ["O", "1a", 0.0782, 0.5215, 0.6735], ["O", "1a", 0.117, 0.562, 0.9557], ["O", "1a", 0.305, 0.266, 0.8427], ["O", "1a", 0.3255, 0.2877, 0.5236], ["O", "1a", 0.3445, 0.3235, 0.1262], ["O", "1a", 0.4699, 0.9702, 0.2272], ["O", "1a", 0.4866, 0.6675, 0.4335], ["O", "1a", 0.5153, 0.9504, 0.5223], ["O", "1a", 0.614, 0.2102, 0.2933], ["O", "1a", 0.6627, 0.1712, 0.5965], ["O", "1a", 0.6709, 0.1463, 0.9938], ["O", "1a", 0.9023, 0.4318, 0.407], ["O", "1a", 0.9314, 0.8271, 0.7695]], "relaxed_in": "r²SCAN", "starting_structure": "a calculated one from the Materials Project"}, "values": {"host_band_gap_eV": 3.76, "stable_charges": [1, -1], "transition_levels": [{"charges": "+1/-1", "above_valence_band_eV": 2.97, "below_conduction_band_eV": 0.79}]}, "ground_state": {"method": "r²SCAN", "program": "our DFT code", "energy_above_hull_meV_per_atom": 0, "magnetic_order": "none"}, "notes_on_the_results": {"notes": ["VASP then ran HSE06 on four of the defect's structures and on the perfect cell, with the atoms held. Those are the states that were stable in r²SCAN or might become so, and the hybrid hasn't tested any other charge. The valence-band top is the perfect cell's highest level, moved by r²SCAN's step from its k-point to the true top, and the gap of 3.8 eV is HSE06's by our DFT code. These values leave out spin–orbit coupling, which narrows the ground state's gap by 0.14 eV.", "As the Fermi level rises through the gap, the defect's charge goes from +1 to −1. (+1/−1) lies 2.97 eV above the valence-band top and 0.79 eV below the conduction-band bottom. It takes more than one electron at once (negative U), and there the charge 0 lies 0.41 eV higher.", "Counting from the valence-band top, the study from r²SCAN's energies, in the same gap, has (+1/−1) at 2.86 eV.", "At a charge of +1, it has 1 O at 0.98 Å. At a charge of −1, it has 3 Pb at 2.16 to 2.51 Å and 1 O at 2.64 Å."]}, "run_times": {"this_property": ["Our DFT code, r²SCAN single point (27 atoms, 36 k-points): 12 s on 16 vCPUs (AMD EPYC).", "Our DFT code, HSE06 single point with band energies (27 atoms, 18 k-points, bands at 4 k-points): 3.3 min on 16 vCPUs (AMD EPYC).", "Our DFT code, r²SCAN single point with band energies (27 atoms, 60 k-points, bands at 4 k-points): 17 s on 16 vCPUs (AMD EPYC).", "Our DFT code, r²SCAN DFPT Γ-point phonons, permittivity and Born charges with their ground state (27 atoms, 36 k-points, further k-points of its own for the field's response): 1.8 min on 16 vCPUs (AMD EPYC).", "pydefect, finite-size charge corrections, 22 runs: 2 to 7 s each on 4 vCPUs, summing to 75 s.", "Its runs, timed or not, include those on the perfect crystal, and the semilocal search for the defect's structures."]}}